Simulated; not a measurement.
{"formula": "Nb2Co3Si", "space_group": "P6_3/mmc", "property": "phonon-limited electrical resistivity", "method": {"name": "An attempt at harmonic phonons and their coupling to the electrons by linear response in r²SCAN, without spin–orbit coupling, and then at the Boltzmann equation, whose result our own script scales to the converged plasma energy", "program": "dft", "known_error": "In our tests it gave 0.35 to 1.6 times the measured resistivities of 37 compounds, and typically 0.85 times."}, "notes": ["Spin fluctuations are left out, and if they are strong here they would add to the resistivity.", "The remaining notes are on the crystal's structure and ground state.", "r²SCAN puts the magnetic metals Cr, Fe and Co too low in energy beside many of their compounds, so one that has been made can seem unstable, most of all where that element is among its competing phases."], "caution": "Some of these results are doubtful; see the notes after them.", "values": {"resistivity_300K_microohm_cm": null}, "structure": {"cell": {"a": 4.823, "c": 7.507}, "sites": [["Nb", "4f", "1/3", "2/3", 0.0602], ["Co", "6h", 0.8305, 0.661, 0.25], ["Si", "2a", 0, 0, 0]], "relaxed_in": "r²SCAN", "starting_structure": "a calculated one from the Materials Project"}, "ground_state": {"method": "r²SCAN", "program": "dft", "energy_above_hull_meV_per_atom": 32, "magnetic_order": "antiferromagnetic", "kind_of_order_is_decided_in_this_method": false}, "notes_on_the_results": {"notes": ["No value is given. The ground state has moments, which a run in PBEsol didn't keep, and this calculation is of the crystal without them.", "The run's numbers follow all the same. They may be far off.", "The DFT code relaxed the crystal again in r²SCAN, where its volume is 0.3% smaller. Linear response gave its harmonic phonons and their coupling to the electrons, on a mesh that stands for a supercell 14 Å wide. The electrons' smearing of 0.4 eV, with which the phonons were calculated, can hide a weak charge-density wave. For the sums over the Fermi surface, the phonons and their coupling were interpolated onto a much denser mesh.", "By the Boltzmann equation, phonons give a perfect crystal 121 μΩ cm at 300 K, as the inverse of its mean conductivity. It is 133 in the plane of a and b, and 102 along c.", "Carriers, in r²SCAN: a plasma energy of 3.05 eV, 1.10 states per eV per atom at the Fermi level, and a root mean square speed of 0.20 × 10⁶ m/s. The plasma energy is a root mean square over directions. It is 2.95 in the plane of a and b, and 3.24 along c. The density of states is averaged over much less than 0.1 eV, and a mean over that range differs from it.", "Scattering: λ = 1.07, and λ_tr = 1.10 with each collision counted by how much it turns the current. Half of λ_tr comes from phonons under 14.4 meV. The lifetime, by Drude's formula, is 4.37 fs.", "In μΩ cm, the resistivity is 1207 λ_tr over the square of the plasma energy in eV, times 0.96 for how fully 300 K excites the phonons, and times 0.88 for the rest: the current favours the states that scatter least, and the bands change within kT of the Fermi level. With only the temperature and the phonons' excitation changed, as in Ziman's formula, it rises by 0.359% per K at 300 K, and falls to 20.7 μΩ cm at 77 K, where that formula errs high. Half of the resistivity at 77 K comes from phonons under 10.7 meV.", "The mean free path, weighted by the current, is 1.17 nm. That is so short that a real crystal's resistivity would begin to saturate, below this value. A square wire 8 nm wide along c, the best of three directions at right angles, would have 112 μΩ cm, if its walls scatter every electron diffusely. Wires in other directions may differ: in our two tests on cubic metals, they gave up to 7% more in NiAl, and about twice as much in ReO₃.", "By Drude's formula, the resistivity is scaled from the plasma energy on the Fermi surface's mesh to the converged one. The mean free path isn't scaled, and its change with the mesh isn't given. With an eighth of the points on the mesh for the Fermi surface, the resistivity comes out 2% lower, and changes by up to 3% along single directions, and the wire's differs by 4%. The full mesh's density of states is within 3% of the converged one. The phonons' own mesh wasn't refined. At q = (0.5, 0, 0) and q = (0.5, 0, 0.5) in the reciprocal axes of the cell that is given, where a distortion would double the primitive cell, the phonons are merely interpolated, so an instability there could be missed.", "The remaining notes are on the crystal's structure and ground state.", "The magnetic order is undecided, since the lowest states are too close to rank with confidence. DFT often gives a metal weak moments that the real one lacks, so this one's may not be real."]}, "run_times": {"this_property": ["r²SCAN single point, 2 runs (12 atoms): 9 s (75 k-points) and 26 s (700 k-points) on 4 vCPUs (Intel Xeon).", "r²SCAN relaxation (12 atoms, 320 k-points, 5 steps): 10 s on 16 vCPUs (Intel Xeon).", "r²SCAN DFPT electron–phonon coupling with its ground state, Boltzmann resistivity and Eliashberg equations (12 atoms, 144 k-points, 18-point q-mesh, 3,888-point fine k- and q-mesh): 22 min on 60 vCPUs (Intel Xeon).", "Together these used 22 vCPU-hours."]}}